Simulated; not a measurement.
{"formula": "NaSrI2Br", "space_group": "P2_1/m", "property": "electric field gradients and quadrupole couplings", "method": {"name": "r²SCAN+rVV10", "program": "dft", "known_error": "In our tests on 74 crystals, 83 quadrupole couplings of various elements lay typically 10% from the measured ones, and within 25% four times in five, though small ones can be far off."}, "notes": ["The gradients are for atoms at rest. Vzz is the tensor's principal value of largest size. A coupling is the size of eQVzz/h, for the isotope's tabulated quadrupole moment Q (Stone, IAEA, INDC(NDS)-0833, 2021). A site's number counts its element's sites in the structure's order.", "Spin–orbit coupling is left out, which can move the gradients at and beside I. In our tests it moved some heavy elements' by next to nothing, and Bi's in Bi₂Se₃ by over half.", "The remaining notes are on the crystal's structure and ground state.", "The gap of a halide in r²SCAN+rVV10 is typically 25 to 35% too narrow, by our tests.", "With spin–orbit coupling a gap in r²SCAN+rVV10 is usually too narrow, so it needn't be nearer the real one than the gap without."], "values": {"sites": {"Na": {"Vzz_1e21_V_per_m2": 0.137, "asymmetry": 0.22, "isotope": "23Na", "quadrupole_coupling_size_MHz": 0.345, "highest_NQR_line_MHz": 0.174}, "Sr": {"Vzz_1e21_V_per_m2": 2.17, "asymmetry": 0.43, "isotope": "87Sr", "quadrupole_coupling_size_MHz": 16.0, "highest_NQR_line_MHz": 2.63}, "I1": {"Vzz_1e21_V_per_m2": -9.75, "asymmetry": 0.18, "isotope": "127I", "quadrupole_coupling_size_MHz": 162, "highest_NQR_line_MHz": 48.4}, "I2": {"Vzz_1e21_V_per_m2": 9.09, "asymmetry": 0.18, "isotope": "127I", "quadrupole_coupling_size_MHz": 151, "highest_NQR_line_MHz": 45.1}, "Br": {"Vzz_1e21_V_per_m2": -2.63, "asymmetry": 0.28, "Vzz_axis": "at 56° to its shortest bond (to Sr)", "isotope": "79Br", "quadrupole_coupling_size_MHz": 19.7, "highest_NQR_line_MHz": 9.96}}}, "structure": {"cell": {"a": 7.649, "b": 4.624, "c": 11.023, "beta": 86.58}, "sites": [["Na", "2e", 0.2306, 0.25, 0.0105], ["Sr", "2e", 0.609, 0.25, 0.6555], ["I", "2e", 0.5754, 0.25, 0.1639], ["I", "2e", 0.9331, 0.25, 0.8277], ["Br", "2e", 0.2781, 0.25, 0.5092]], "relaxed_in": "r²SCAN+rVV10", "starting_structure": "a calculated one from the Alexandria database"}, "ground_state": {"method": "r²SCAN+rVV10", "program": "dft", "energy_above_hull_meV_per_atom": 62, "magnetic_order": "none"}, "notes_on_the_results": {"notes": ["By Löwdin's projections, Br's p orbital along the axis of Vzz holds 1.83 electrons, and the two across it 1.80 each on average. These counts move charge from anions to cations, so they compare only between sites with like neighbours, and to about 0.03 electron. In our tests an imbalance of under 0.2 electron followed the gradient poorly."]}, "run_times": {"this_property": ["r²SCAN+rVV10 single point with electric field gradients (10 atoms, 108 k-points): 14 s on 16 vCPUs (Intel Xeon).", "r²SCAN+rVV10 single point (10 atoms, 108 k-points): 16 s on 16 vCPUs (Intel Xeon).", "Together these used 8.0 vCPU-minutes."]}}